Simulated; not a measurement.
{"material": "amorphous SiO₂/largely crystalline HfO₂ with an oxide layer of 75% Y and 25% Li", "family": "dipole layers between amorphous silica and largely crystalline hafnia", "design": {"dopant": "Li", "codopant": "Y", "share": 75}, "added_cations_1e14_per_cm2": {"Li": 1.81, "Y": 5.44}, "method": "Learned potentials made this structure. NEP89 quenched the two films, and PET-MAD relaxed them, and then, with every mass set to 25 u, melted the middle of the stack at 5000 K, held it at 3200 K for 4.5 ps, cooled it to 1400 K in 9 ps and then to 100 K, and relaxed it. r²SCAN at 500 eV (PAW, Γ point, dipole correction) then relaxed it for up to 12 steps, towards 0.12 eV/Å. Atoms tagged 0 stayed where the potentials put them, and those tagged 2 moved as one body. The undoped stacks' and crystalline oxides' values were calculated beforehand in the DFT code, with the same PAW files. A threshold shift is the vacuum step of a blank, which is the same stack with a layer of HfO₂, less this stack's.", "check_against_measurements": "This method missed its check: for six elements, differences between mean shifts were 0.32 V off, where 0.25 was allowed and predicting no change gives 0.44. That supports a large change's direction, and not its size. The other quantities are unchecked. No measured shift was compared for Li. Measured with Y alone, in other stacks: −0.14 V for 0.1 nm of its oxide, and −0.22 V for 0.7 nm (Zheng et al., IEEE Transactions on Electron Devices, 2022).", "limits": "There is no silicon channel, gate metal or fixed charge, and the layer was put at the interface by hand. The potentials have no explicit long-range electrostatics. PET-MAD's energies favour large dipoles more than r²SCAN's do, so it probably exaggerates differences between layers. The slab's free faces can set its gap. The melt's height is fixed by an assumed volume for each oxide, which the added thickness mostly repeats.", "note": "This is one small glass. Its step scatters from glass to glass by 0.6 to 1.2 V, depending on the layer, so only the mean of many is a prediction. A state's shares are as the DFT code divides it among the atoms, and another division would give other shares.", "zero_of_the_shifts": "The blank only adds HfO₂ to HfO₂, which should shift nothing, yet its vacuum step lies 0.26 ± 0.05 V from that of the stack with no layer, for an unknown cause. So the zero of these shifts is unsure by about that much, and those from the blank were mostly more negative than the measured ones.", "threshold_shift_of_all_cells_V": {"mean": -0.529, "standard_error": 0.073, "cells": 128, "mean_from_the_stack_with_no_layer": -0.265}, "r2SCAN": {"vacuum_step_hafnia_less_silica_eV": -1.657, "slab_gap_eV": 3.623, "highest_filled_state_shares": {"O": 0.93, "Si": 0.05, "Hf": 0.0, "Y": 0.0, "Li": 0.02}, "lowest_empty_state_shares": {"O": 0.41, "Si": 0.0, "Hf": 0.58, "Y": 0.01, "Li": 0.0}, "threshold_shift_V": -0.346, "largest_force_left_eV_per_angstrom": 0.071, "dopants": {"Li": {"effective_coordination_number": 2.02, "oxygen_bond_angstrom": 1.885, "share_of_its_oxygens_on_Si": 0.8, "share_of_its_oxygens_on_Hf": 0.4}, "Y": {"effective_coordination_number": 5.85, "oxygen_bond_angstrom": 2.283, "share_of_its_oxygens_on_Si": 0.38, "share_of_its_oxygens_on_Hf": 0.65}}, "Si_O_Si_bridges": 42, "oxygens_on_one_Si": 12, "O_O_bonds": 0}, "structure_from_the_learned_potentials": {"cell_angstrom": [10.5, 10.5, 29.0], "elements": "O O Si O Si Si Si O O O O Si O O O O O O O Si O Si O Si O Si Si O O Si O Si O O O O O Si O O Si O Si Si O O Si O O O O Si Si O O O Si O Si O O O O O O O O Si O Si Si O Hf O O Hf O Hf O O Hf O Hf O O O O O Hf Hf O O Hf O O O O Hf O O Hf O O O O O O O Hf Hf O O O O Hf O Hf O Hf Hf O O Hf Hf Hf O O Hf O O Hf O Hf O O O O Hf O Hf O O O O O O O O Y O Y Li O Y Y Li Y O O O O Y", "tags": "011100011011011010010101011011011011110001000101111110110001100010011101221111111222212112211211212112111122122121222221122211212222211122112121111111111111111111", "positions_angstrom": [[1.367, 3.552, 9.112], [9.715, 4.828, 13.676], [6.79, 5.034, 9.641], [0.792, 1.157, 16.558], [2.68, 0.043, 7.317], [1.785, 3.06, 7.616], [7.221, 2.867, 6.001], [2.233, 1.761, 10.948], [9.05, 9.943, 11.072], [1.906, 1.447, 7.549], [6.273, 2.53, 12.558], [5.009, 9.239, 11.88], [5.672, 4.278, 8.704], [2.017, 6.659, 12.171], [4.515, 5.684, 12.679], [3.459, 10.0, 8.663], [4.417, 9.914, 15.559], [0.466, 3.497, 6.691], [2.461, 7.602, 8.643], [3.825, 0.288, 14.336], [6.526, 1.433, 5.6], [2.954, 5.343, 12.358], [8.234, 2.994, 7.353], [7.606, 10.421, 10.494], [9.153, 5.465, 6.623], [5.85, 6.4, 12.152], [1.393, 1.84, 15.245], [6.089, 9.77, 6.834], [4.146, 10.243, 12.82], [6.24, 1.95, 14.082], [8.081, 5.749, 8.942], [10.311, 8.922, 10.9], [0.538, 3.666, 11.687], [5.876, 3.805, 6.214], [2.26, 0.751, 14.38], [9.66, 7.481, 11.335], [6.053, 6.187, 10.562], [1.791, 3.224, 10.679], [10.291, 7.312, 7.936], [7.688, 7.738, 7.412], [4.943, 3.433, 7.525], [8.83, 2.626, 12.546], [8.811, 6.591, 7.744], [9.366, 3.856, 6.471], [3.839, 0.305, 6.17], [3.94, 8.627, 10.805], [5.399, 0.698, 6.566], [2.889, 4.411, 11.061], [0.279, 2.568, 14.287], [7.118, 5.844, 12.994], [6.279, 10.03, 11.331], [10.168, 3.406, 12.998], [7.544, 2.68, 11.567], [5.242, 8.067, 8.624], [7.445, 4.032, 10.716], [4.606, 1.745, 14.486], [3.756, 8.474, 9.195], [8.5, 3.417, 5.082], [6.584, 8.789, 8.001], [6.574, 3.107, 15.172], [2.488, 4.59, 13.718], [1.533, 9.385, 7.021], [3.312, 3.668, 7.314], [7.314, 9.8, 9.05], [8.385, 9.668, 16.49], [0.505, 9.265, 9.414], [5.182, 1.82, 7.756], [1.571, 7.943, 13.088], [7.638, 1.517, 10.462], [2.78, 4.595, 15.303], [1.046, 8.33, 8.2], [1.057, 9.128, 11.994], [8.39, 9.605, 22.384], [4.892, 0.54, 23.911], [5.475, 7.307, 15.724], [1.544, 10.403, 18.009], [1.359, 6.858, 19.888], [4.878, 5.359, 18.757], [8.267, 9.371, 20.184], [4.872, 9.313, 20.325], [10.157, 2.833, 19.774], [10.137, 5.473, 22.102], [1.385, 4.354, 22.388], [3.14, 0.217, 22.1], [3.138, 5.464, 22.093], [8.506, 6.867, 19.962], [10.14, 0.222, 22.092], [5.701, 7.973, 12.631], [8.496, 5.453, 18.382], [6.639, 6.94, 23.484], [1.387, 0.539, 23.912], [1.903, 5.714, 16.058], [4.884, 0.01, 18.724], [1.385, 2.981, 23.862], [1.432, 4.008, 20.237], [3.366, 6.616, 18.166], [4.884, 2.982, 23.866], [9.104, 6.657, 13.098], [3.137, 2.938, 21.906], [6.452, 9.15, 18.286], [6.624, 2.685, 19.691], [8.386, 5.793, 23.918], [3.388, 1.253, 17.992], [1.41, 8.934, 16.614], [6.184, 3.819, 18.077], [3.348, 9.218, 18.221], [10.138, 8.196, 21.905], [6.638, 8.194, 21.901], [6.668, 7.828, 19.847], [10.139, 6.943, 23.49], [4.889, 5.791, 23.907], [4.88, 6.796, 20.203], [10.14, 2.946, 21.904], [8.271, 4.085, 20.127], [3.14, 6.938, 23.481], [3.139, 8.19, 21.897], [10.14, 1.689, 23.486], [6.64, 0.221, 22.094], [6.64, 1.687, 23.49], [3.038, 2.605, 19.748], [8.53, 1.623, 19.407], [8.39, 0.539, 23.912], [1.389, 9.604, 22.383], [3.139, 1.687, 23.49], [10.208, 8.073, 19.764], [4.943, 4.071, 20.312], [8.388, 8.234, 23.858], [3.119, 7.925, 19.82], [4.888, 8.232, 23.855], [8.391, 2.981, 23.86], [4.888, 4.35, 22.387], [6.64, 5.469, 22.096], [8.389, 4.356, 22.39], [4.352, 4.693, 15.748], [6.414, 1.202, 18.02], [6.61, 6.355, 18.366], [1.391, 8.233, 23.856], [4.89, 9.604, 22.384], [4.872, 1.553, 20.07], [8.143, 10.377, 18.348], [1.391, 5.792, 23.914], [1.222, 1.578, 19.419], [6.634, 2.942, 21.909], [10.098, 4.059, 18.198], [2.412, 3.041, 15.765], [3.341, 3.925, 18.271], [8.289, 5.315, 16.414], [10.113, 9.641, 18.41], [3.366, 7.885, 16.126], [2.75, 8.332, 14.059], [6.5, 5.48, 15.235], [2.301, 0.211, 11.72], [6.875, 0.502, 14.232], [9.96, 8.177, 16.134], [4.773, 2.685, 16.646], [9.494, 4.182, 15.6], [1.454, 5.371, 18.269], [1.502, 9.371, 20.153], [10.04, 6.841, 17.962], [8.244, 7.618, 14.592], [0.235, 7.577, 13.974], [6.666, 9.095, 15.246]]}, "structure_after_r2SCAN": {"cell_angstrom": [10.5, 10.5, 29.0], "elements": "O O Si O Si Si Si O O O O Si O O O O O O O Si O Si O Si O Si Si O O Si O Si O O O O O Si O O Si O Si Si O O Si O O O O Si Si O O O Si O Si O O O O O O O O Si O Si Si O Hf O O Hf O Hf O O Hf O Hf O O O O O Hf Hf O O Hf O O O O Hf O O Hf O O O O O O O Hf Hf O O O O Hf O Hf O Hf Hf O O Hf Hf Hf O O Hf O O Hf O Hf O O O O Hf O Hf O O O O O O O O Y O Y Li O Y Y Li Y O O O O Y", "tags": "011100011011011010010101011011011011110001000101111110110001100010011101221111111222212112211211212112111122122121222221122211212222211122112121111111111111111111", "positions_angstrom": [[1.367, 3.552, 9.112], [9.666, 4.782, 13.572], [6.786, 5.044, 9.623], [0.724, 1.142, 16.459], [2.68, 0.043, 7.317], [1.785, 3.06, 7.616], [7.221, 2.867, 6.001], [2.225, 1.682, 10.89], [9.04, 9.976, 11.07], [1.906, 1.447, 7.549], [6.228, 2.538, 12.451], [5.004, 9.244, 11.848], [5.672, 4.278, 8.704], [1.981, 6.583, 12.0], [4.479, 5.707, 12.607], [3.459, 10.0, 8.663], [4.384, 9.921, 15.479], [0.466, 3.497, 6.691], [2.461, 7.602, 8.643], [3.794, 0.299, 14.261], [6.526, 1.433, 5.6], [2.944, 5.297, 12.255], [8.234, 2.994, 7.353], [7.596, 10.438, 10.478], [9.153, 5.465, 6.623], [5.826, 6.408, 12.104], [1.346, 1.815, 15.156], [6.089, 9.77, 6.834], [4.109, 10.235, 12.761], [6.193, 1.95, 13.968], [8.081, 5.749, 8.942], [10.276, 8.928, 10.868], [0.543, 3.61, 11.632], [5.876, 3.805, 6.214], [2.221, 0.722, 14.305], [9.594, 7.487, 11.246], [6.038, 6.206, 10.518], [1.801, 3.155, 10.647], [10.291, 7.312, 7.936], [7.688, 7.738, 7.412], [4.943, 3.433, 7.525], [8.803, 2.57, 12.471], [8.811, 6.591, 7.744], [9.366, 3.856, 6.471], [3.839, 0.305, 6.17], [3.928, 8.611, 10.799], [5.399, 0.698, 6.566], [2.939, 4.303, 11.012], [0.234, 2.537, 14.208], [7.078, 5.818, 12.936], [6.262, 10.054, 11.306], [10.134, 3.364, 12.913], [7.521, 2.679, 11.493], [5.242, 8.067, 8.624], [7.463, 4.059, 10.693], [4.557, 1.759, 14.371], [3.756, 8.474, 9.195], [8.5, 3.417, 5.082], [6.584, 8.789, 8.001], [6.542, 3.086, 15.068], [2.462, 4.556, 13.61], [1.533, 9.385, 7.021], [3.312, 3.668, 7.314], [7.314, 9.8, 9.05], [8.369, 9.642, 16.313], [0.505, 9.265, 9.414], [5.182, 1.82, 7.756], [1.565, 7.844, 12.966], [7.612, 1.531, 10.378], [2.74, 4.565, 15.191], [1.046, 8.33, 8.2], [1.029, 9.081, 11.954], [8.356, 9.546, 22.186], [4.858, 0.482, 23.713], [5.446, 7.293, 15.567], [1.51, 10.346, 17.854], [1.329, 6.813, 19.72], [4.846, 5.324, 18.585], [8.221, 9.327, 19.99], [4.85, 9.268, 20.123], [10.125, 2.78, 19.58], [10.103, 5.414, 21.905], [1.351, 4.295, 22.19], [3.106, 0.158, 21.902], [3.104, 5.406, 21.895], [8.47, 6.825, 19.787], [10.106, 0.164, 21.894], [5.713, 7.982, 12.591], [8.477, 5.415, 18.217], [6.605, 6.882, 23.287], [1.353, 0.48, 23.715], [1.854, 5.684, 15.922], [4.85, -0.037, 18.521], [1.351, 2.923, 23.664], [1.392, 3.958, 20.042], [3.331, 6.57, 17.997], [4.85, 2.924, 23.668], [9.075, 6.615, 12.988], [3.103, 2.88, 21.708], [6.423, 9.109, 18.078], [6.596, 2.64, 19.499], [8.352, 5.734, 23.721], [3.331, 1.208, 17.832], [1.382, 8.918, 16.427], [6.161, 3.787, 17.899], [3.314, 9.166, 18.043], [10.104, 8.137, 21.708], [6.604, 8.135, 21.704], [6.631, 7.79, 19.649], [10.105, 6.884, 23.292], [4.854, 5.733, 23.71], [4.848, 6.75, 20.026], [10.106, 2.888, 21.707], [8.241, 4.037, 19.946], [3.105, 6.879, 23.283], [3.104, 8.132, 21.699], [10.106, 1.631, 23.288], [6.606, 0.163, 21.896], [6.605, 1.629, 23.292], [2.995, 2.55, 19.565], [8.504, 1.584, 19.202], [8.356, 0.481, 23.714], [1.354, 9.546, 22.186], [3.105, 1.629, 23.292], [10.175, 8.018, 19.576], [4.927, 4.026, 20.125], [8.354, 8.176, 23.66], [3.087, 7.873, 19.634], [4.854, 8.174, 23.657], [8.356, 2.922, 23.662], [4.854, 4.291, 22.189], [6.605, 5.41, 21.898], [8.355, 4.298, 22.192], [4.307, 4.674, 15.64], [6.381, 1.17, 17.831], [6.584, 6.311, 18.189], [1.357, 8.174, 23.658], [4.856, 9.545, 22.186], [4.843, 1.509, 19.866], [8.111, 10.339, 18.157], [1.357, 5.733, 23.716], [1.178, 1.524, 19.264], [6.6, 2.884, 21.711], [10.059, 4.006, 18.0], [2.367, 3.016, 15.663], [3.317, 3.876, 18.111], [8.283, 5.321, 16.251], [10.077, 9.585, 18.238], [3.342, 7.852, 15.987], [2.772, 8.209, 13.908], [6.452, 5.445, 15.145], [2.291, 0.143, 11.682], [6.807, 0.495, 14.109], [9.941, 8.136, 15.97], [4.738, 2.655, 16.526], [9.467, 4.131, 15.495], [1.416, 5.323, 18.105], [1.474, 9.324, 19.958], [10.024, 6.794, 17.804], [8.244, 7.64, 14.434], [0.244, 7.45, 13.853], [6.647, 9.066, 15.092]]}, "run_times": ["melt and quench of 2 cells with the learned potential PET-MAD, 64 runs (162 atoms): 1,920 to 5,790 s each on 4 vCPUs (AMD EPYC, Intel Xeon).", "r²SCAN relaxation, 128 runs (162 atoms): 92 to 1,271 s each on 16 vCPUs (AMD EPYC, Intel Xeon).", "HSE06 single point, 4 runs (162 atoms): 438 to 804 s each on 16 vCPUs (AMD EPYC, Intel Xeon)."]}